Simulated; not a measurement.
{"formula": "LiPa8S17", "space_group": "C2/m", "property": "band gap", "method": {"name": "HSE06, without phonons or spin–orbit coupling", "program": "dft", "known_error": "We have no test on such magnets, and in our tests on four magnetic dioxides of actinides HSE06 missed the measured gap by 0.3 eV on average."}, "notes": ["The least direct gap is taken within one spin.", "HSE06's band edges were sought on its k-mesh, at points where the ground state's bands lie at or near their edges, and where its own levels pointed to a narrower gap. So a place that symmetry doesn't fix is usually taken from those bands, and is only rough.", "HSE06 with spin–orbit coupling isn't set up here for magnets.", "Spin–orbit coupling, which is left out, splits a partly filled f shell, and may change this gap markedly.", "Coordinates of k are in the reciprocal axes of the conventional cell.", "The remaining notes are on the crystal's structure and ground state.", "Few compounds of Pa have been made, so a missing competing phase is likelier than usual.", "A partly filled 5f shell has several states in r²SCAN, and a calculation can end in one that is up to 0.1 eV per atom above the lowest, with another gap and another ranking of the magnetic orders.", "r²SCAN puts the filled 5f levels of protactinium too high and the empty ones too low, which can close a gap, and then makes its magnetic order unreliable.", "r²SCAN can give a metal moments that are too large, or that the real one lacks, and can choose the wrong order."], "caution": "The crystal's structure or ground state is in some doubt; see the notes after the results.", "values": {"band_gap_eV": 0.33, "gap_type": "indirect", "valence_top_at": "zone-boundary point k = (0, 0, 0.5)", "conduction_bottom_at": "near k = (0, 0.41, 0.5)", "least_direct_gap_eV": 0.49, "least_direct_gap_at": "near k = (0, 0.27, 0.5)", "band_gap_with_spin_orbit_eV": null, "sizes_of_the_largest_moments_within_atomic_spheres_μB": {"Pa": 0.88}}, "structure": {"cell": {"a": 13.464, "b": 8.41, "c": 10.502, "beta": 101.72}, "sites": [["Li", "2a", 0, 0, 0], ["Pa", "4i", 0.2023, 0, 0.4566], ["Pa", "4i", 0.313, 0, 0.9808], ["Pa", "8j", 0.0591, 0.2408, 0.7051], ["S", "2c", 0, 0, 0.5], ["S", "4i", 0.0603, 0, 0.2301], ["S", "4i", 0.2132, 0, 0.7208], ["S", "4i", 0.3036, 0, 0.2478], ["S", "4i", 0.4802, 0, 0.8318], ["S", "8j", 0.1271, 0.3046, 0.4679], ["S", "8j", 0.1355, 0.194, 0.9644]], "relaxed_in": "r²SCAN", "starting_structure": "a guess, made by putting other elements into another crystal's structure, and relaxing or resizing it with learned potentials"}, "ground_state": {"method": "r²SCAN", "program": "dft", "energy_above_hull_meV_per_atom": 0, "band_gap_eV": 0.0, "band_gap_with_spin_orbit_eV": 0.0, "magnetic_order": "ferromagnetic"}, "notes_on_the_results": {"notes": ["Both edges belong to the majority spin.", "The remaining notes are on the crystal's structure and ground state.", "The ground state's moments on protactinium are the spins alone, without the orbital moments that spin–orbit coupling brings. The real moments on protactinium, and their order, may be quite different, or they may vanish.", "Spin–orbit coupling takes the ground state's density of states at the Fermi level from 0.42 to 0.69 per eV per atom. So large a change may come from a sharp peak, and is then unreliable."]}, "run_times": {"this_property": ["HSE06 single point with band energies, 5 runs (26 atoms, 30 k-points, spin-polarised): from 50 min (bands at 5 k-points) to 64 min (bands at 15 k-points) on 32 vCPUs (Intel Xeon), summing to 4.7 h.", "PBEsol+U single point, with its SCF unconverged, 2 runs (26 atoms, 9 k-points, spin-polarised): 8.1 to 21 min each on 4 vCPUs (Intel Xeon).", "PBEsol+U single point (26 atoms, 9 k-points, spin-polarised): 6.9 min on 16 vCPUs (Intel Xeon).", "PBEsol+U single point (26 atoms, 9 k-points, spin-polarised): 58 s on 4 vCPUs (Intel Xeon).", "PBEsol+U search for the lowest filling of the orbitals (26 atoms, 9 k-points, spin-polarised, light settings): 13 min on 4 vCPUs (Intel Xeon).", "Together these used 155 vCPU-hours."]}}